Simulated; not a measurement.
{"formula": "MgV2O6", "space_group": "C2/m", "property": "relaxed structure and ground state", "method": {"name": "r²SCAN", "program": "VASP 6.6.1", "in_general": "The crystal is relaxed with density functional theory in VASP, a plane-wave PAW code, using r²SCAN, a meta-GGA functional, with spin. DFT starts from a learned potential's guess (PET-MAD or PET-OMat) where that lies near the starting structure, and from the starting structure too where the guess goes far. A few collinear magnetic orders are tried wherever a moment survives, and the relaxation keeps the starting symmetry unless such an order lowers it. All this is at 0 K, for perfectly ordered crystals, without zero-point energy, spin–orbit coupling, a Hubbard U or long-range dispersion forces. VASP gives the energies, forces and stresses, and our own optimiser moves the atoms and the cell, with the stress corrected for the finite cutoff."}, "caution": "Some of these results are doubtful; see the notes after them.", "structure": {"cell": {"a": 9.324, "b": 3.437, "c": 6.777, "beta": 111.66}, "sites": [["Mg", "2a", 0, 0, 0], ["V", "4i", 0.195, 0, 0.6595], ["O", "4i", 0.0415, 0, 0.727], ["O", "4i", 0.3088, 0, 0.4367], ["O", "4i", 0.3491, 0, 0.8855]], "relaxed_in": "r²SCAN", "starting_structure": "a measured one from the Crystallography Open Database", "before_relaxation": {"space_group": "C2/m", "cell": {"a": 9.279, "b": 3.502, "c": 6.731, "beta": 111.77}, "sites": [["Mg", "2a", 0, 0, 0], ["V", "4i", 0.1949, 0, 0.6564], ["O", "4i", 0.0393, 0, 0.7236], ["O", "4i", 0.307, 0, 0.4348], ["O", "4i", 0.3483, 0, 0.8867]]}}, "values": {"volume_Å3_per_atom": 11.21, "density_g_per_cm3": 3.66, "formation_energy_eV_per_atom": -2.678, "cohesive_energy_eV_per_atom": 5.77, "band_gap_eV": 2.98, "least_direct_gap_eV": 3.0, "magnetic_order": "none"}, "measured": ["Measured at an unlisted temperature: a = 9.279 Å, b = 3.502 Å, c = 6.731 Å and β = 111.77° (Ng and Calvo, Canadian Journal of Chemistry 50, 3619, 1972; COD 1522587). The relaxed volume is 0.6% smaller. In the measured cell, the relaxed fractional coordinates put every atom within 0.03 Å of its measured place."], "notes_on_the_results": {"notes": ["Relaxed MgV₂O₆: space group C2/m, 9 atoms in the primitive cell, 11.21 Å³ per atom, 3.66 g/cm³", "Neighbours: Mg has 6 O (2 at 2.03 and 4 at 2.17 Å) [MgO₆ octahedron, angles 76 to 104°]. V has 5 O (4 at 1.66 to 1.83 and 1 at 2.14 Å) [distorted VO₅ square pyramid; 1 more O at 2.73 Å]. O1 has 1 V at 1.66 Å and 1 Mg at 2.03 Å. O2 has 3 V (2 at 1.83 and 1 at 2.14 Å, the nearest two 139° apart). O3 has 1 V at 1.67 Å and 2 Mg at 2.17 Å. The shortest V–V distance is 3.21 Å, Mg–V 3.39 Å and Mg–Mg 3.44 Å.", "DFT ends in this structure from the starting structure. From a learned potential's guess it ends in another form, which isn't clearly lower.", "Formation energy: −2.678 eV per atom, from hcp Mg (space group P6_3/mmc), bcc V (space group Im-3m) and O₂ molecules.", "Cohesive energy: 5.77 eV per atom, from free atoms. The elements' own are Mg 1.71, V 4.65, O 2.81.", "Magnetism: no moments survive from a start with parallel spins.", "Band gap (r²SCAN): 2.98 eV, indirect, from a point near k = (0.47, 0.36, 0.34) to a point near k = (0.62, 0.4, −0.63). At their nearest, the two edges' k-points lie 0.14 Å⁻¹ apart. The least direct gap is 3.00 eV, at a point near k = (0.52, 0.39, −0.6). Here k is in the reciprocal axes of the conventional cell."]}, "run_times": {"this_calculation": ["VASP, r²SCAN single point, 4 runs (9 atoms): from 3.4 min (50 k-points, spin-polarised, light settings) to 4.7 min (200 k-points) on 4 vCPUs, summing to 16 min.", "The learned potential PET-OMat, finite-difference Hessian to precondition DFT's relaxation, 3 runs (9 atoms): 8 to 10 s each on 4 vCPUs (AMD EPYC), summing to 28 s.", "VASP, r²SCAN relaxation, 3 runs (9 atoms): from 1.9 min (60 k-points, 3 steps) to 4.1 min (50 k-points, 6 steps) on 4 vCPUs (AMD EPYC), summing to 8.2 min.", "VASP, r²SCAN single point with band energies (9 atoms, 108 k-points, bands at 369 k-points): 14 min on 4 vCPUs (Intel Xeon).", "Together these used 2.6 vCPU-hours."]}}